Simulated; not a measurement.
{"formula": "Sc2ON", "space_group": "C2/c", "property": "plasma frequency and Fermi velocity", "method": {"name": "r²SCAN", "program": "The DFT code and BoltzTraP2 26.3.1", "known_error": "In our tests on 28 metals, its plasma frequencies missed the measured ones by 13% in the median and were mostly too high, most of all in the magnets Fe and FeSn, at 1.7 and 2.6 times the measured."}, "notes": ["BoltzTraP2 interpolated the bands from 6946 irreducible k-points. The sums over the Fermi surface are at 300 K, without spin–orbit coupling. The plasma frequency is Drude's, unscreened. All electrons are taken to have one mean free path λ, which isn't calculated. Correlations that make electrons heavier are left out."], "values": {"plasma_frequency_eV": 5.35, "rms_fermi_velocity_1e5_m_per_s": 6.95, "resistivity_times_mean_free_path_1e-16_ohm_m2": 12.4, "lowest_plasma_frequency_eV": 4.89, "highest_plasma_frequency_eV": 5.7, "resistivity_times_mean_free_path_along_best_axis_1e-16_ohm_m2": 11.3, "resistivity_times_mean_free_path_along_worst_axis_1e-16_ohm_m2": 14.4}, "structure": {"cell": {"a": 6.32, "b": 12.624, "c": 5.473, "beta": 125.14}, "sites": [["Sc", "8f", 0.2375, 0.0625, 0.2398], ["Sc", "8f", 0.2446, 0.1876, 0.7394], ["O", "4e", 0, 0.4378, 0.25], ["O", "4e", 0, 0.6872, 0.25], ["N", "4e", 0, 0.188, 0.25], ["N", "4e", 0, 0.9371, 0.25]], "relaxed_in": "r²SCAN", "starting_structure": "a calculated one from the Alexandria database"}, "ground_state": {"method": "r²SCAN", "program": "dft", "energy_above_hull_meV_per_atom": 0, "magnetic_order": "none"}, "notes_on_the_results": {"notes": ["The plasma frequency is 5.70 eV along b, 5.43 along [10−1] and 4.89 at 11° from [101], with a root mean square of 5.35. On their own k-mesh, these sums have 0.25 states per eV and atom at the Fermi level.", "The resistivity times λ is 11.3 × 10⁻¹⁶ Ω m² along b, 11.8 at 2° from [10−1] and 14.4 at 12° from [101], with a harmonic mean of 12.4."]}, "run_times": {"this_property": ["r²SCAN single point with band energies, 13 runs (16 atoms, 245 k-points): from 9 s (bands at 130 k-points) to 57 s (bands at 1,736 k-points) on 16 vCPUs, summing to 7.5 min.", "BoltzTraP2, band interpolation and Boltzmann transport, 4 runs (16 atoms, 6 bands): from 6 s (130 irreducible k-points) to 35 s (2,444 irreducible k-points) on 4 vCPUs (AMD EPYC), summing to 61 s.", "BoltzTraP2, band interpolation and Boltzmann transport (16 atoms, 6 bands, 6,946 irreducible k-points): 4.8 min on 32 vCPUs (AMD EPYC).", "Together these used 4.6 vCPU-hours."]}}